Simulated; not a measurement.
{"formula": "Tl2U3HfO12", "space_group": "R-3m", "property": "orbital make-up of the electronic states", "method": {"name": "r²SCAN, with Löwdin's projections of the states", "program": "our DFT code", "known_error": "In our tests on 61 crystals, our DFT code and VASP agreed within 0.05 eV on a centre and 1 point on a share nine times in ten, but another choice of orbitals often changes a share by 10 to 60% of itself, and typically moves a centre by 0.1 eV, or by 0.3 for an early metal's d and 0.7 for a metal's p."}, "notes": ["Our DFT code projects the states on free atoms' orbitals, made orthogonal by Löwdin's method, and our own script averages over energy, so counts and shares are approximate.", "A shell's centre is the mean energy of the middle 80% of its filled states, over all its element's atoms, and its marks are the means around their 10% and 90% points. Its count includes its share of the bonds, so a formally empty shell has one too.", "What a shell has below the lowest energy that is counted, as in the 2s bands of N, O and F, is left out, so its count can be short.", "Energies are from the valence-band top, and states are counted down to −12 eV, or −17 for Tl 6s. A shell may have gaps between its marks, so its centre is a mean and needn't be a level. Weight in a distant band can pull a mark far out, and the centre too.", "In reality the 5f states of U are much changed by spin–orbit coupling and by correlation, which are left out, so their figures are only a rough guide.", "The shares of the highest filled and the lowest empty state are means over any states that are degenerate with them. Those within 0.3 eV can differ, since a flatter band nearby can outweigh that state.", "The rest of the states lies in shells that aren't named, such as most elements' outer s, or in no orbital, as between the atoms. Most metals' empty p shells aren't projected on, so their neighbours' counts and shares take in part of that weight.", "The d shell of U is wide enough to take in part of the neighbours' states, so its weight in the filled states can be too high.", "These states are calculated without spin–orbit coupling, which would split Hf 5d and Tl 6p.", "The remaining notes are on the crystal's structure and ground state.", "Where empty 5f levels set the gap, that in r²SCAN can be far narrower than a hybrid functional's, and we haven't tested it against measurement.", "With spin–orbit coupling a gap in r²SCAN is usually too narrow, so it needn't be nearer the real one than the gap without."], "values": {"filled_shells": {"Tl 6s": {"electrons_per_atom": 1.9, "centre_eV": -3.01, "lower_mark_eV": -4.6, "upper_mark_eV": -1.4}, "Tl 6p": {"electrons_per_atom": 0.3, "centre_eV": -2.28, "lower_mark_eV": -3.9, "upper_mark_eV": -0.7}, "U 6d": {"electrons_per_atom": 1.7, "centre_eV": -3.23, "lower_mark_eV": -4.5, "upper_mark_eV": -1.7}, "U 5f": {"electrons_per_atom": 2.4, "centre_eV": -1.88, "lower_mark_eV": -3.1, "upper_mark_eV": -0.6}, "Hf 5d": {"electrons_per_atom": 1.6, "centre_eV": -3.13, "lower_mark_eV": -4.3, "upper_mark_eV": -1.5}, "O 2p": {"electrons_per_atom": 4.6, "centre_eV": -2.03, "lower_mark_eV": -3.9, "upper_mark_eV": -0.4}}, "shares_within_0.3_eV_of_the_valence_band_top_percent": {"O 2p": 83, "U 5f": 8, "Tl 6p": 1, "the rest": 7}, "shares_within_0.3_eV_of_the_conduction_band_bottom_percent": {"U 5f": 99}, "shares_of_the_highest_filled_state_percent": {"O 2p": 83, "U 5f": 8, "Tl 6p": 1, "the rest": 8}, "shares_of_the_lowest_empty_state_percent": {"U 5f": 97, "Tl 6p": 1, "O 2p": 1}}, "structure": {"cell": {"a": 7.957, "c": 18.534}, "sites": [["Tl", "6c", 0, 0, 0.3277], ["U", "9d", 0.5, 0, 0.5], ["Hf", "3a", 0, 0, 0], ["O", "18h", 0.121, 0.879, 0.1944], ["O", "18h", 0.1241, 0.8759, 0.9366]], "relaxed_in": "r²SCAN", "starting_structure": "a calculated one from the Alexandria database"}, "ground_state": {"method": "r²SCAN", "program": "our DFT code", "energy_above_hull_meV_per_atom": 55, "magnetic_order": "none"}, "run_times": {"this_property": ["Our DFT code, r²SCAN single point with density of states (18 atoms, 4×4×4 k-mesh, 9×9×9 k-mesh for the density of states): 40 s on 16 vCPUs (Intel Xeon)."]}}